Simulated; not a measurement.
{"formula": "SnSe5", "space_group": "C2/m", "property": "Mössbauer parameters", "of": {"nucleus": "119Sn"}, "method": {"name": "r²SCAN+rVV10", "program": "dft", "known_error": "In our tests its isomer shifts missed 27 measured ones by 0.12 mm/s on average, and its splittings were typically a quarter off, and too large for tin(II)."}, "notes": ["The parameters are for atoms at rest. Velocities are for the γ ray of 23.87 keV. The splitting has the sign of eQVzz, for the excited level's tabulated quadrupole moment Q of −132 mb (Stone, IAEA, INDC(NDS)-0833, 2021).", "The isomer shift is against CaSnO₃ or SnO₂, from the density at the nucleus by a straight line that is fitted to the measured shifts of 27 sites. How well it ranks similar crystals hasn't been tested.", "Spin–orbit coupling is left out, which can move the gradients at and beside Sn. In our tests it moved some heavy elements' by next to nothing, and Bi's in Bi₂Se₃ by over half."], "caution": "The crystal's structure or ground state is in some doubt; see the notes after the results.", "values": {"sites": {"Sn": {"isomer_shift_mm_per_s": 1.37, "quadrupole_splitting_mm_per_s": 0.04, "Vzz_1e21_V_per_m2": -0.5, "asymmetry": 0.62, "Vzz_axis": "at 31° to its shortest bond (to Se)"}}}, "structure": {"cell": {"a": 12.601, "b": 3.793, "c": 6.462, "beta": 100.25}, "sites": [["Sn", "2a", 0, 0, 0], ["Se", "2d", 0, 0.5, 0.5], ["Se", "4i", 0.127, 0, 0.3845], ["Se", "4i", 0.372, 0, 0.1244]], "relaxed_in": "r²SCAN+rVV10", "starting_structure": "a calculated one from the Open Quantum Materials Database"}, "ground_state": {"method": "r²SCAN+rVV10", "program": "dft", "energy_above_hull_meV_per_atom": 102, "magnetic_order": "none"}, "notes_on_the_results": {"notes": ["By Löwdin's projections, Sn's valence shell holds 1.26 s and 2.11 p electrons, of which the p orbital along the axis of Vzz holds 0.71 electrons, and the two across it 0.70 each on average. These counts move charge from anions to cations, so they compare only between sites with like neighbours, and to about 0.03 electron. In our tests an imbalance of under 0.2 electron followed the gradient poorly. In a few test crystals an s electron was worth about +3.6 mm/s of shift, and a p electron −0.4.", "The remaining notes are on the crystal's structure and ground state.", "The crystal's relaxation began in space group P-1 with 6 atoms in the primitive cell, and ended within 0.03 Å of the higher symmetry of space group C2/m.", "In r²SCAN+rVV10, a gap as narrow as this crystal's is often half the real one, or less."]}, "run_times": {"this_property": ["r²SCAN+rVV10 single point with electric field gradients (6 atoms, 288 k-points): 8 s on 16 vCPUs (AMD EPYC).", "r²SCAN+rVV10 single point (6 atoms, 288 k-points): 12 s on 16 vCPUs (Intel Xeon).", "Together these used 5.3 vCPU-minutes."]}}